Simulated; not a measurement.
{"formula": "Ag7TaS6", "space_group": "Cm", "property": "effective masses", "method": {"name": "r²SCAN without spin–orbit coupling or phonons, as the bare bands' conductivity masses, averaged over each edge's carriers at 300 K", "program": "The DFT code and BoltzTraP2 26.3.1", "known_error": "In our tests against HSE06 with spin–orbit coupling, r²SCAN's mean masses were 8% off for the electrons of 12 semiconductors and 13% off for the holes of nine, which were mostly too light."}, "notes": ["A carrier's mass is the harmonic mean over directions.", "The distance to the next band is the least at one k-point, among the states within 0.1 eV of the edge.", "Coordinates of k are in the reciprocal axes of the conventional cell.", "The remaining notes are on the crystal's structure and ground state.", "r²SCAN puts Cu's and Ag's filled d levels too high, so such a compound's gap is typically 0.6 to 1.1 eV too narrow, and can close."], "values": {"electron_mass_mₑ": 0.31, "electron_masses_by_direction_mₑ": {"at 9° from a": 0.26, "along b": 0.31, "at 9° from the normal to the ab plane": 0.37}, "electron_density_of_states_mass_mₑ": 0.3, "effective_density_of_conduction_states_at_300_K_per_cm3": 4.2e+18, "conduction_bottom_at": "Γ", "distance_to_the_next_conduction_band_eV": 0.65, "hole_mass_mₑ": 1.0, "hole_masses_by_direction_mₑ": {"at 11° from the normal to the ab plane": 0.48, "at 11° from a": 2.3, "along b": 2.8}, "hole_density_of_states_mass_mₑ": 2.7, "effective_density_of_valence_states_at_300_K_per_cm3": 1.1e+20, "valence_top_at": "zone-boundary point k = (0, 0, 0.5)", "distance_to_the_next_valence_band_eV": 0.25}, "structure": {"cell": {"a": 13.095, "b": 7.384, "c": 7.445, "beta": 123.95}, "sites": [["Ag", "2a", 0, 0, 0], ["Ag", "4b", 0.0056, 0.2128, 0.3476], ["Ag", "4b", 0.15, 0.229, 0.8119], ["Ag", "4b", 0.2907, 0.2917, 0.6239], ["Ta", "2a", 0.52, 0, 0.0675], ["S", "2a", 0.382, 0, 0.1656], ["S", "2a", 0.4154, 0, 0.699], ["S", "2a", 0.7799, 0, 0.8889], ["S", "2a", 0.9891, 0, 0.5936], ["S", "4b", 0.1535, 0.2569, 0.2059]], "relaxed_in": "r²SCAN", "starting_structure": "a calculated one from the Alexandria database"}, "ground_state": {"method": "r²SCAN", "program": "dft", "energy_above_hull_meV_per_atom": 16, "magnetic_order": "none"}, "notes_on_the_results": {"notes": ["The remaining notes are on the crystal's structure and ground state.", "The crystal's relaxation began in space group P1 with 14 atoms in the primitive cell, and ended within 0.03 Å of the higher symmetry of space group Cm.", "Another structure of this formula, one from the Materials Project in space group Pc, lies 8 meV per atom below the crystal."]}, "run_times": {"this_property": ["r²SCAN single point with band energies, 5 runs (14 atoms, 3×3×3 k-mesh): from 13 s (bands at 112 k-points) to 59 s (bands at 320 k-points) on 16 vCPUs, summing to 2.9 min.", "BoltzTraP2, band interpolation and Boltzmann transport (14 atoms, 4 bands, 642 irreducible k-points): 8 s on 4 vCPUs (Intel Xeon).", "Together these used 47 vCPU-minutes."]}}